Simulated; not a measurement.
{"formula": "SrCaF4", "space_group": "R-3m", "property": "point defect", "of": {"defect": "Sr vacancy"}, "method": {"name": "HSE06 supercell at one k-point, with the atoms held where r²SCAN left them after a search in PBEsol, and corrected for its size", "program": "VASP 6.6.1, with our DFT code for the band gap and the permittivities, and pydefect 0.10.1 for the correction"}, "notes": ["Charges from +2 to −2 were calculated, in a supercell of 66 atoms whose images lie 10.5 Å apart. There, at one mean-value k-point, away from Γ, VASP relaxed 31 defect structures with PBEsol, and then, with r²SCAN, the best at each charge that the defect held. A relaxation stops, often at its first step in the second functional, once it is predicted to gain under 4 meV more in the first or 8 meV in the second, and that gain is counted. One that runs out of steps may have up to 50 meV left. The size correction (after Kumagai and Oba) uses a static permittivity of 6.8 to 7.6 by axis.", "At a charge of 0 or above, the vacancy's holes can bond the anions around it in many ways. So further starting structures brought those anions together, or moved one towards the empty site. The most promising new structures, if any, were also relaxed in r²SCAN, and count where it finds them clearly lower. A still lower one isn't ruled out.", "Only the nearest neighbours are listed, so longer bonds may be left out.", "The remaining notes are on the crystal's structure and ground state.", "The gap of a halide in r²SCAN is typically 25 to 35% too narrow, by our tests."], "caution": "Some of these results are doubtful; see the notes after them.", "structure": {"cell": {"a": 3.979, "c": 19.408}, "sites": [["Sr", "3a", 0, 0, 0], ["Ca", "3b", 0, 0, 0.5], ["F", "6c", 0, 0, 0.1292], ["F", "6c", 0, 0, 0.3794]], "relaxed_in": "r²SCAN", "starting_structure": "a calculated one from the Alexandria database"}, "values": {"host_band_gap_eV": 9.04, "stable_charges": [1, 0, -1, -2], "further_charges_may_be_stable": true, "transition_levels": [{"charges": "+1/0", "above_valence_band_eV": 0.58, "below_conduction_band_eV": 8.46}, {"charges": "0/-1", "above_valence_band_eV": 1.37, "below_conduction_band_eV": 7.66}, {"charges": "-1/-2", "above_valence_band_eV": 1.85, "below_conduction_band_eV": 7.19}]}, "ground_state": {"method": "r²SCAN", "program": "our DFT code", "energy_above_hull_meV_per_atom": 15, "magnetic_order": "none"}, "notes_on_the_results": {"notes": ["VASP then ran HSE06 on four of the defect's structures and on the perfect cell, with the atoms held. Those are the states that were stable in r²SCAN or might become so, and the hybrid hasn't tested any other charge. The valence-band top is the perfect cell's highest level, moved by r²SCAN's step from its k-point to the true top, and the gap of 9.0 eV is HSE06's by our DFT code.", "As the Fermi level rises through the gap, the defect's charge goes from +1 to 0, then −1, then −2. (+1/0) lies 0.58 eV above the valence-band top and 8.46 eV below the conduction-band bottom. (0/−1) lies 1.37 eV above the valence-band top and 7.66 eV below the conduction-band bottom. (−1/−2) lies 1.85 eV above the valence-band top and 7.19 eV below the conduction-band bottom.", "Counting from the valence-band top, the study from r²SCAN's energies, in the same gap, has (+1/0) at 1.09 eV; (0/−1) at 1.57 eV; (−1/−2) at 1.85 eV.", "At a charge of −2, its 8 nearest F (at first 2.47 to 2.51 Å away) move by 0.1 to 0.3 Å outwards. At a charge of −1, with one unpaired electron and 98% of the atoms' spin on two F, its 8 nearest F (at first 2.47 to 2.51 Å away) move by up to 0.3 Å outwards and 0.5 Å inwards. At a charge of 0, one F atom nearby moves 1.7 Å towards the site, and then has 2 F at 1.71 Å. At a charge of +1, with one unpaired electron and 57% of the atoms' spin on one F, one F atom nearby moves 1.7 Å towards the site, and then has 2 F at 1.71 Å.", "At a charge of +1, HSE06 leaves a force of 0.7 eV/Å, net of any in the perfect cell, on an atom, so that state might gain up to some tenths of an eV by relaxing.", "The study in r²SCAN has these doubts, which the hybrid hasn't tested. With the Fermi level at the valence-band top, Ca on Sr's site and a distant vacancy of Ca together cost 1.0 eV less, so there this vacancy may turn into such a pair.", "In the study in r²SCAN, the last hole at a charge of +1 is bound hardly more deeply, if at all, than one that traps itself in the perfect crystal, which gains 2.08 eV with its self-interaction avoided. So it may belong or pass to the host, and that charge may not be stable. HSE06 often makes so wide a gap too narrow, by a few tenths of an eV or, in the widest, by over 2 eV, so levels may lie further from one edge or both than is given, and one just inside the true gap may be missed.", "Another form of this crystal is 1 meV per atom lower, so this one may be unstable to a distortion that this supercell can't hold."], "on_the_method": {"known_error": "This sort of defect wasn't checked systematically, but donors' levels deeper than 0.1 eV were 0.3 eV from measured ones on average, and anion vacancies' 0.5 eV."}}, "run_times": {"this_property": ["Our DFT code, r²SCAN single point (6 atoms, 108 k-points): 5 s on 4 vCPUs (Intel Xeon).", "Our DFT code, HSE06 single point with band energies (6 atoms, 64 k-points, bands at 1 k-point): 9 s on 16 vCPUs (AMD EPYC).", "Our DFT code, r²SCAN single point with band energies (6 atoms, 256 k-points, bands at 4 k-points): 8 s on 4 vCPUs (Intel Xeon).", "Our DFT code, r²SCAN DFPT Γ-point phonons, permittivity and Born charges with their ground state (6 atoms, 108 k-points, further k-points of its own for the field's response): 30 s on 4 vCPUs (Intel Xeon).", "pydefect, finite-size charge corrections, 32 runs: 1 to 3 s each on 4 vCPUs (AMD EPYC), summing to 75 s.", "Its runs, timed or not, include those on the perfect crystal, and the semilocal search for the defect's structures."]}}